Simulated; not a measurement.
{"material": "amorphous Sc₂O₃", "defect": "Sn in place of Sc", "method": "These results are calculated by density functional theory, in the hybrid HSE06 unless a key names another functional. The film is modelled by 6 periodic cells, with no surface, which were chosen from 11 for a low energy and a wide gap. First the learned potential PET-MAD-S 1.6 quenched them from the melt at about 300 K/ps, with springs to keep hot anions from pairing. r²SCAN then aged each by keeping whichever of over 100 local disturbances lowered it, and r²SCAN+rVV10 relaxed it to zero stress. Plain r²SCAN then relaxed its atoms once more. Each site is a random Sc atom of a cell. The film only relaxes about the defect, and isn't melted or annealed with it, so an impurity that was there during growth may be bonded otherwise. Our plane-wave PAW DFT code relaxed each charge at fixed volume and spin, first in r²SCAN (500 eV) from distorted starts and from the neighbouring charges' structures, and then in HSE06 (450 eV) from the best of those, at Γ. Spin–orbit coupling and zero-point motion are left out. Charged cells have Kumagai and Oba's correction, and vertical levels that of Gake et al., both in our own code, with the film's dielectric constants from perturbation theory in r²SCAN, at Γ in one to three of its cells.", "known_error": "In our tests, mostly on vacancies, H and main-group guests in oxides and nitrides, a site's thermodynamic level in HSE06 moved by 0.05 eV in VASP at the same structures (root mean square), by 0.2 in a cell four times as large, and by 0.2 with 60% more starts, which moved a mean of six sites by 0.1. Most hardly moved, and a few by 1 eV or more. Those starts moved HSE06's vertical levels by 0.4 eV, and formation energies in both HSE06 and r²SCAN by 0.2, apart from two sites in Si₃N₄. Where we compared them, HSE06's gaps of such cells lay from about 1.5 eV under measured ones (SiO₂ and AlN) to about 1 over (Nb₂O₅), so whether a level near an edge is in a real film's gap isn't settled.", "check_against_measurements": "In HSE06, eleven vertical levels in amorphous oxides were 0.9 eV from measured absorption, photoemission and detrapping energies (root mean square), which misses our bar of 0.6, though an absorption also has the attraction that these leave out. The error in a change was 1.2 eV, against 2.1 for predicting none. HSE06's thermodynamic levels in two silicate glasses failed against redox potentials in melts: under 80% of pairs were in order, and changes were worse than predicting none. A melt compensates each charge and these cells don't, and the errors follow the defect's charge, by about 1 eV for each unit.", "definitions": "A level is the Fermi level at which two relaxed charges are equal in energy, whatever barrier lies between them. A vertical level keeps the atoms of its first charge, and has no attraction between electron and hole. Each method's edges are its own highest filled and lowest empty levels of the same cell with nothing added. They can be tail states, and they and the film's own traps can lie on the miscoordinated atoms that a fast quench leaves. U is the level at which a charge gains an electron less that at which it loses one. It is given only at sites where every carrier is on or beside the defect, and the spin on the Sn changes in both steps with no bond between anions made or broken, so its mean needn't be the difference of the mean levels. A carrier counts as spread if under about half of it lies in a sphere of 15 atoms' volume. So small a cell can't hold a shallow, hydrogen-like state. A state with no unpaired electron is spin-restricted. Each method has its own state of each charge, which is the lowest that it found, except that one with a spread carrier has to be 0.7 eV lower to count, and one with a carrier trapped elsewhere 0.5 eV. Charges that weren't tried can be lower, as the film itself can trap further carriers. A bond is any contact within 0.45 Å of the covalent radii's sum that no third atom bridges at over 80°. Formation energies have the Fermi level at the method's own valence edge, and exchange atoms with grey Sn and hcp Sc. They leave out what the glass itself gained, where undoing the defect shows a gain. If the Sn held all the change, its formal valence would be the charge plus 3.", "charges_tried": ["+1", "0", "−1"], "sites": 6, "levels": [{"charges": "+1/0", "above_valence_edge_in_hse06_ev": {"mean": 4.26, "standard_deviation": 0.16, "sites": 6}, "below_conduction_edge_in_hse06_ev": {"mean": 1.23, "standard_deviation": 0.09, "sites": 6}, "above_valence_edge_by_site_in_hse06_ev": [4.42, 4.32, 4.16, 4.37, 3.99, 4.28], "above_valence_edge_in_r2scan_ev": {"mean": 3.42, "standard_deviation": 0.14, "sites": 6}}, {"charges": "0/−1", "above_valence_edge_in_hse06_ev": {"mean": 3.14, "standard_deviation": 0.25, "sites": 6}, "below_conduction_edge_in_hse06_ev": {"mean": 2.34, "standard_deviation": 0.33, "sites": 6}, "above_valence_edge_by_site_in_hse06_ev": [3.11, 2.87, 3.15, 3.51, 3.31, 2.89], "above_valence_edge_in_r2scan_ev": {"mean": 2.42, "standard_deviation": 0.24, "sites": 6}}, {"charges": "+1/−1", "above_valence_edge_in_hse06_ev": {"mean": 3.7, "standard_deviation": 0.13, "sites": 6}, "below_conduction_edge_in_hse06_ev": {"mean": 1.79, "standard_deviation": 0.19, "sites": 6}, "above_valence_edge_by_site_in_hse06_ev": [3.76, 3.6, 3.66, 3.94, 3.65, 3.58], "above_valence_edge_in_r2scan_ev": {"mean": 2.92, "standard_deviation": 0.12, "sites": 6}}], "vertical_levels": [{"from_charge": "+1", "to_charge": "0", "above_valence_edge_in_hse06_ev": {"mean": 5.16, "sites": 1}, "below_conduction_edge_in_hse06_ev": {"mean": 0.17, "sites": 1}, "above_valence_edge_by_site_in_hse06_ev": [null, null, null, null, 5.16, null], "notes_on_hse06": ["At 5 of the 6 sites there is no value, as a carrier lay away from the defect, the orbital nearest the gap wasn't the defect's, the changed state wasn't found on it, or a calculation failed. The mean leaves such sites out."]}, {"from_charge": "0", "to_charge": "+1", "above_valence_edge_in_hse06_ev": {"mean": 2.41, "standard_deviation": 0.19, "sites": 6}, "below_conduction_edge_in_hse06_ev": {"mean": 3.07, "standard_deviation": 0.27, "sites": 6}, "above_valence_edge_by_site_in_hse06_ev": [2.29, 2.44, 2.63, 2.59, 2.42, 2.12]}, {"from_charge": "0", "to_charge": "−1", "above_valence_edge_in_hse06_ev": {"mean": 4.62, "standard_deviation": 0.16, "sites": 6}, "below_conduction_edge_in_hse06_ev": {"mean": 0.86, "standard_deviation": 0.22, "sites": 6}, "above_valence_edge_by_site_in_hse06_ev": [4.5, 4.64, 4.73, 4.89, 4.5, 4.5]}, {"from_charge": "−1", "to_charge": "0", "above_valence_edge_in_hse06_ev": {"mean": 1.73, "standard_deviation": 0.31, "sites": 6}, "below_conduction_edge_in_hse06_ev": {"mean": 3.76, "standard_deviation": 0.39, "sites": 6}, "above_valence_edge_by_site_in_hse06_ev": [1.74, 1.53, 1.7, 2.0, 2.13, 1.28]}], "u_by_charge_in_hse06_ev": {"0": {"mean": -1.11, "standard_deviation": 0.31, "sites": 6}}, "states_in_hse06": [{"charge": "+1", "sites_where_it_is_the_lowest_of_the_charges_tried_somewhere_in_the_gap": 6, "sites_by_unpaired_electrons": {"0": 6}, "bonds_of_the_added_Sn": {"O": {"mean_number": 6.0, "mean_length_angstrom": 2.08}}, "formation_energy_in_r2scan_ev": {"mean": 3.49, "standard_deviation": 0.15, "sites": 6}}, {"charge": "0", "sites_by_where_its_carriers_lie": {"on or beside the defect": 6}, "sites_where_it_is_the_lowest_of_the_charges_tried_somewhere_in_the_gap": 0, "sites_by_unpaired_electrons": {"1": 6}, "sites_by_element_with_most_spin": {"Sn": 6}, "spin_on_the_added_Sn_where_the_state_has_unpaired_electrons": {"mean": 0.39, "standard_deviation": 0.02, "sites": 6}, "bonds_of_the_added_Sn": {"O": {"mean_number": 5.3, "mean_length_angstrom": 2.19}}, "formation_energy_in_r2scan_ev": {"mean": 6.91, "standard_deviation": 0.05, "sites": 6}}, {"charge": "−1", "sites_by_where_its_carriers_lie": {"on or beside the defect": 6}, "sites_where_it_is_the_lowest_of_the_charges_tried_somewhere_in_the_gap": 6, "sites_by_unpaired_electrons": {"0": 6}, "bonds_of_the_added_Sn": {"O": {"mean_number": 4.0, "mean_length_angstrom": 2.22}, "Sc": {"mean_number": 0.2, "mean_length_angstrom": 2.97}}, "formation_energy_in_r2scan_ev": {"mean": 9.33, "standard_deviation": 0.28, "sites": 6}}], "film": {"cells": 6, "atoms_in_a_cell": {"O": 63, "Sc": 42}, "atoms_of_all_its_cells_by_number_of_bonds_in_r2scan": {"O": {"3": 54, "4": 289, "5": 35}, "Sc": {"5": 50, "6": 171, "7": 31}}, "density_in_r2scan_rvv10_g_per_cm3": 3.82, "static_dielectric_constant_in_r2scan": 20.23, "electronic_dielectric_constant_in_r2scan": 4.37, "gap_in_hse06_ev": 5.48, "gap_in_r2scan_ev": 4.2, "cells_found_to_trap_one_hole_stably_with_nothing_added_in_hse06": "6 of 6", "level_of_that_hole_above_valence_edge_in_hse06_ev": {"mean": 0.9, "standard_deviation": 0.07, "sites": 6}, "cells_found_to_trap_one_electron_stably_with_nothing_added_in_hse06": "6 of 6", "level_of_that_electron_above_valence_edge_in_hse06_ev": {"mean": 4.99, "standard_deviation": 0.14, "sites": 6}}, "run_times": ["a batch of r²SCAN relaxations in our DFT code, 71 runs (105 atoms): 13 to 513 s each on 16 vCPUs (AMD EPYC).", "a batch of HSE06 relaxations in our DFT code, 32 runs (105 atoms): 35 to 192 s each on 16 vCPUs (AMD EPYC).", "a batch of HSE06 single points in our DFT code, 6 runs (105 atoms): 141 to 260 s each on 16 vCPUs (AMD EPYC)."]}